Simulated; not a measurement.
{"formula": "YSc2Ir9", "space_group": "R-3m", "property": "plasma frequency and Fermi velocity", "method": {"name": "r²SCAN", "program": "The DFT code and BoltzTraP2 26.3.1", "known_error": "In our tests on 28 metals, its plasma frequencies missed the measured ones by 13% in the median and were mostly too high, most of all in the magnets Fe and FeSn, at 1.7 and 2.6 times the measured."}, "notes": ["BoltzTraP2 interpolated the bands from 290 irreducible k-points. The sums over the Fermi surface are at 300 K, without spin–orbit coupling. The plasma frequency is Drude's, unscreened. All electrons are taken to have one mean free path λ, which isn't calculated. Correlations that make electrons heavier are left out."], "structure": {"cell": {"a": 5.212, "c": 25.815}, "sites": [["Y", "3a", 0, 0, 0], ["Sc", "6c", 0, 0, 0.1392], ["Ir", "3b", 0, 0, 0.5], ["Ir", "6c", 0, 0, 0.3337], ["Ir", "18h", 0.1656, 0.8344, 0.2494]], "relaxed_in": "r²SCAN", "starting_structure": "a calculated one from the Alexandria database"}, "values": {"plasma_frequency_eV": 3.11, "rms_fermi_velocity_1e5_m_per_s": 2.35, "resistivity_times_mean_free_path_1e-16_ohm_m2": 13.2, "lowest_plasma_frequency_eV": 3.0, "highest_plasma_frequency_eV": 3.32, "resistivity_times_mean_free_path_along_best_axis_1e-16_ohm_m2": 12.4, "resistivity_times_mean_free_path_along_worst_axis_1e-16_ohm_m2": 13.7}, "ground_state": {"method": "r²SCAN", "program": "dft", "energy_above_hull_meV_per_atom": 74, "magnetic_order": "none"}, "notes_on_the_results": {"notes": ["The plasma frequency is 3.00 eV in the ab plane and 3.32 along c, with a root mean square of 3.11. On their own k-mesh, these sums have 1.13 states per eV and atom at the Fermi level.", "The resistivity times λ is 13.7 × 10⁻¹⁶ Ω m² in the ab plane and 12.4 along c, with a harmonic mean of 13.2."]}, "run_times": {"this_property": ["r²SCAN single point with band energies (12 atoms, 256 k-points, bands at 48 k-points): 43 s on 4 vCPUs (Intel Xeon).", "r²SCAN single point with band energies, 4 runs (12 atoms, 256 k-points): from 20 s (bands at 290 k-points) to 49 s (bands at 320 k-points) on 16 vCPUs (Intel Xeon), summing to 2.1 min.", "BoltzTraP2, band interpolation and Boltzmann transport, 3 runs (12 atoms, 10 bands): from 3 s (132 irreducible k-points) to 4 s (48 irreducible k-points) on 4 vCPUs (AMD EPYC), summing to 10 s.", "Together these used 38 vCPU-minutes."]}}